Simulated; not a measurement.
{"formula": "Ag2RuO2F4", "space_group": "C2/m", "property": "electronic permittivity and Born charges", "method": {"name": "HSE06 perturbation theory, with the ions held, on the structure from r²SCAN+rVV10", "program": "dft", "known_error": "In our tests of HSE06 on 19 crystals without moments, the electronic permittivity was typically 2% from the measured one, and at worst 35% too low."}, "notes": ["The indices and the reflectance, at normal incidence, hold well below the gap and above the vibrations, and the polarisability is by Clausius and Mossotti's relation. A single permittivity is a mean over directions, and the single index and the reflectance follow from the mean electronic permittivity. The principal indices are listed lowest first, and the birefringence is their spread.", "Tensors have x along a and y in the plane of a and b, and a Born tensor is that of the atom at its site's listed position, with a row for each direction of the field.", "The remaining notes are on the crystal's structure and ground state.", "r²SCAN+rVV10 puts Cu's and Ag's filled d levels too high, so such a compound's gap is typically 1 to 2 eV too narrow, and can close."], "caution": "Some of these results are doubtful; see the notes after them.", "values": {"electronic_permittivity": 4.54, "refractive_index": 2.13, "principal_refractive_indices": [1.77, 1.787, 2.702], "birefringence": 0.932, "reflectance_below_the_gap": 0.13, "electronic_polarisability_Å3_per_formula_unit": 15.8, "electronic_permittivity_tensor": [[3.37, 0, 0.97], [0, 3.19, 0], [0.97, 0, 7.06]], "born_charges_e": [{"site": "Ag", "mean": 1.22, "tensor": [[1.42, 0, 0.1], [0, 1.45, 0], [-0.09, 0, 0.78]]}, {"site": "Ru", "mean": 4.79, "tensor": [[4.34, 0, 0.64], [0, 3.96, 0], [0.47, 0, 6.08]]}, {"site": "O", "mean": -1.24, "tensor": [[-1.11, 0, -0.81], [0, -0.77, 0], [-0.81, 0, -1.83]]}, {"site": "F", "mean": -1.19, "tensor": [[-1.24, -0.49, 0.19], [-0.46, -1.33, 0.1], [0.33, -0.15, -1.0]]}]}, "structure": {"cell": {"a": 9.376, "b": 5.679, "c": 5.344, "beta": 120.64}, "sites": [["Ag", "4i", 0.2743, 0, 0.7592], ["Ru", "2a", 0, 0, 0], ["O", "4i", 0.1954, 0, 0.3129], ["F", "8j", 0.0737, 0.2443, 0.8294]], "relaxed_in": "r²SCAN+rVV10", "starting_structure": "a calculated one from the Alexandria database"}, "ground_state": {"method": "r²SCAN+rVV10", "program": "dft", "energy_above_hull_meV_per_atom": 48, "magnetic_order": "none"}, "notes_on_the_results": {"notes": ["Where the gap without exact exchange is narrow or closed, as it is here, HSE06's electronic permittivity can be far off.", "The structure's stability wasn't tested in HSE06. In r²SCAN+rVV10 a vibration at Γ is imaginary, at 81i cm⁻¹."]}, "run_times": {"this_property": ["HSE06 single point (9 atoms, 4×4×4 k-mesh): 14 s on 16 vCPUs (Intel Xeon).", "HSE06 DFPT permittivity and Born charges with their ground state (9 atoms, 4×4×4 k-mesh, further k-points of its own for the field's response): 88 s on 16 vCPUs (Intel Xeon).", "Together these used 27 vCPU-minutes."]}}